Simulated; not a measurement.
{"formula": "Na2Ru(OH)6", "space_group": "P-3", "property": "Bader charges", "method": {"name": "r²SCAN+rVV10, with Bader's analysis of the density", "program": "our DFT code", "known_error": "In our tests on over 100 crystals, our DFT code's and VASP's mean charges of an element differed by 0.01 e in the median, and by about 0.3 e at most, in perchlorates, where our DFT code's match a calculation with all the electrons."}, "notes": ["A Bader charge is not an oxidation state: in a salt it's usually smaller, and in an alloy it also counts how the atoms share the space.", "Our own script averages the atoms' charges, and gives any maximum of the density on a bond between two like atoms of a non-metal or metalloid to those atoms.", "The remaining notes are on the crystal's structure and ground state.", "Without a U, the gap in r²SCAN+rVV10 of a compound with moments on an open d shell can be several times too narrow.", "r²SCAN+rVV10 can choose the wrong magnetic order, or give one to a crystal that really has none."], "caution": "The crystal's structure or ground state is in some doubt; see the notes after the results.", "structure": {"cell": {"a": 5.801, "c": 4.518}, "sites": [["Na", "2d", "1/3", "2/3", 0.0484], ["Ru", "1a", 0, 0, 0], ["O", "6g", 0.0174, 0.2993, 0.7581], ["H", "6g", 0.1287, 0.3286, 0.5847]], "relaxed_in": "r²SCAN+rVV10", "starting_structure": "a calculated one, made by putting other elements into a structure from the Materials Project or the Crystallography Open Database and relaxing it with the learned potential PET-OMat"}, "values": {"mean_charges_e": {"Na": 0.89, "Ru": 1.91, "O": -1.2, "H": 0.58}, "mean_basin_volumes_Å3": {"Na": 8.0, "Ru": 11.0, "O": 15.4, "H": 2.1}}, "ground_state": {"method": "r²SCAN+rVV10", "program": "our DFT code", "energy_above_hull_meV_per_atom": 11, "magnetic_order": "antiferromagnetic"}, "notes_on_the_results": {"notes": ["The remaining notes are on the crystal's structure and ground state.", "The ground state leaves out spin–orbit coupling, which is strong on Ru, and can change or remove the moments, and with them the order and any gap."]}, "run_times": {"this_property": ["Our DFT code, r²SCAN+rVV10 single point with Bader charges (30 atoms, 192 k-points, spin-polarised): 14 min on 16 vCPUs (Intel Xeon)."]}}